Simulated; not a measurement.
{"property": "core-level binding energies and their shifts (XPS)", "surface": "bare Ge(100), with buckled dimers (p(2×2))", "species": "NH3 (ammonia), adsorbed whole. Its N is bonded to 1 Ge of the surface.", "structure_from": "r²SCAN+rVV10 in our DFT code relaxed it, after a search with a learned potential. It's the lowest structure found in which the adsorbate stays whole, and its reactions, which may lead lower, weren't searched for. In that functional it lies at -1.23 eV from the clean slab and the free adsorbate.", "series": ["Core levels after adsorption of the hydrides of C, N, O and F on bare Ge(100), with buckled dimers (p(2×2)), changing the element", "Core levels after adsorption of the hydrides of group 15 on bare Ge(100), with buckled dimers (p(2×2)), changing the element", "Core levels after adsorption of ammonia and the methylamines on bare Ge(100), with buckled dimers (p(2×2)), changing the number of methyl groups", "Core levels after adsorption of ammonia and the primary amines, RNH2, on bare Ge(100), with buckled dimers (p(2×2)), changing the group R", "Core levels after adsorption of NHx on bare Ge(100), with buckled dimers (p(2×2)), changing the number of H", "Core levels after adsorption of NH3 on the bare (100) faces of group IV, changing the crystal", "Core levels after adsorption of NH3 on Ge(100), changing how the surface is ended"], "slab": "The slab was cut from the bulk crystal, with 7 atomic layers and an H-capped back. The lowest 2 layers and their H are held. Here its cell has 56 Ge, 19 H and N in all, on 1.28 nm², which makes 0.78 of the added species per nm². The p(2×2) buckling stands in for the real face's closely related c(4×2).", "definition": "A binding energy is the energy that takes one electron out of that atom's core shell, with the other electrons relaxed and the nuclei held, as in the main line of an X-ray photoelectron spectrum (XPS). It counts from the clean face's vacuum level, with the substrate's own lines held where they are on the clean face, as spectra are aligned in practice. A measured spectrum counts from the sample's Fermi level, and so lies several eV lower, so it's the distances between the lines here, the substrate's included, that compare with one. A shift is this line less the other, so that a positive one is a higher binding energy. Its initial-state part is the change in the depth of the shell's Kohn–Sham level without a hole, and its final-state part is the rest, which is negative where the hole is better screened. Satellites, multiplets and vibrations are left out.", "method": "Plane-wave PAW DFT in VASP 6.6.1, in r²SCAN, HSE06 and PBEsol, all on that one structure, with a cutoff of 450 eV, real-space projectors, Gaussian smearing of 0.05 eV, a shifted 2×2 mesh, and the Coulomb kernel cut off across the vacuum. The PAW files are Ge_d, H and N_GW. Each energy is the difference of two self-consistent total energies, with and without the hole (ΔSCF). The hole is spherical and has no spin, and the rest of the core is frozen. The runs have no spin. The electron leaves the slab. Our own classical correction turns the thin slab, with a hole in every cell, into a thick solid with one hole. It treats the hole as a charge in a layered dielectric (after Komsa and Pasquarello, Phys. Rev. Lett. 110, 095505, 2013), whose permittivity is the slab's own answer to a field in r²SCAN. With a hole the bands' fillings are held, with few or no empty bands, so VASP's warnings of too few bands and of their order are expected. The energy is minimised until a step gains under 3 meV, or for at most 16 steps (twice, if those still gain over 30), in PBEsol from the ground state's orbitals, and then in each other functional from the last one's. That aims at the state which grows out of the ground state, though where the hole pulls an empty level down, electrons can drift into it. Ge's 3d shell is in the valence, so a hole in its 3p shell stands in for one in 3d. HSE06 took one point of that mesh, plus r²SCAN's change from there to the whole mesh. Charges are Bader's, from critic2, and count the hole's own. They're only a rough guide to a shift, since a hole makes its atom's basin swell, and the border between two atoms of one element moves easily. So a species' gain of Bader electrons overstates what the hole draws from the slab, most of all where its atom is bonded to the surface. A bond here is a distance within about 0.4 Å of the sum of two covalent radii.", "scale": "The calculation gives only differences, so each functional is made to match one measured line of each element, which no shift depends on: N 1s at 405.52 eV in NH3 gas (as given by Jana and Herbert, 2023); Ge 3d5/2 at 36.85 eV in GeH4 gas (our estimate from the unresolved doublet's 36.9 eV in Perry and Jolly, 1973, on a later calibration).", "known_errors": "Our lab check was on bare and ended faces of Si, Ge, diamond and SiC, small organic molecules on Si and Ge, and bare III–V faces. r²SCAN missed 31 measured shifts between two lines of one element in one sample by 0.12 eV on average, or 25% of their mean size (HSE06 by 0.12 eV and PBEsol by 0.14 eV), and by 0.6 at most, and had the right sign in 24 of the 25 of 0.2 eV or more. It missed 6 distances between lines of unlike elements by 0.17 eV on average, or 0.06% (HSE06 by 0.16 eV and PBEsol by 0.24 eV), and by 0.3 at most. In a change of those from one species or surface to another it missed by 0.23 eV, or 25% of the changes' mean size. That met our own marks. On the molecules by which we chose the PAW files, r²SCAN's shifts differed on average from those of all-electron PySCF, whose whole core relaxes, by 0.04 eV for N (1%; 8 molecules; 0.02 eV in the final-state part alone) and 0.04 eV for Ge (1%; 5 molecules; 0.10 eV in the final-state part alone). In tests on a few insulators and semiconductors, a line moved by 0.03 eV on average and 0.16 at most with the holes twice as far apart, at the same coverage (21 holes, in PBEsol); by 0.03 eV on average and 0.10 at most with a thicker slab (9 holes, in PBEsol); by 0.01 eV on average and 0.08 at most with a finer k-mesh (15 holes, in PBEsol); by 0.03 eV on average and 0.13 at most with a cutoff of 600 eV and exact projectors (9 holes, in r²SCAN). No shift of a surface species from a free molecule was checked against measurements, and such a one also has the error of the face's vacuum level. The lines are for this coverage, and include the field of the species in the other cells. In three PBEsol tests outside metals, a quarter of the coverage moved a line by 0.14 to 0.37 eV, or 14 to 27% of the species' change to the vacuum level. A line also depends on its structure: bonds 0.02 Å shorter moved one molecule's Hf 4f by 0.22 eV.", "substrate": {"about": "Its own lines are of a hole on one atom near the clean slab's middle, which is only 4 Å under its outermost atoms, moved by their initial-state shifts to the mean of that element's atoms there.", "binding_energy_eV": {"Ge 3d5/2": {"r²SCAN": 33.8, "HSE06": 33.82, "PBEsol": 33.82}}, "standard_deviation_of_those_atoms'_levels_in_r²SCAN_eV": {"Ge": 0.07}, "electronic_permittivity_in_the_slab's_middle_in_r²SCAN": 15.8, "change_of_the_vacuum_level_from_the_clean_face's_in_r²SCAN_eV": -0.72}, "lines": [{"line": "N 1s", "atom": "N1", "which_is": "N in NH3, bonded to 3 H, and to Ge of the surface", "atoms_like_it_with_itself": 1, "bond_lengths_ang": {"H": [1.02, 1.02, 1.02], "surface Ge": [2.12]}, "height_over_the_clean_face's_outermost_heavy_atom_ang": 1.2, "binding_energy_eV": {"r²SCAN": 406.17, "HSE06": 406.16, "PBEsol": 406.0}, "shifts": [{"from": "free NH3's N bonded to 3 H", "eV": {"r²SCAN": 0.65, "HSE06": 0.64, "PBEsol": 0.48}, "initial-state_part_in_r²SCAN_eV": 3.63, "final-state_part_in_r²SCAN_eV": -2.98}], "in_r²SCAN": {"bader_charge_without_and_with_the_hole_e": [-1.25, -1.31], "species'_gain_of_bader_electrons_with_the_hole": 0.3, "correction_for_the_hole's_images_already_included_eV": 2.4}}, {"line": "Ge 3d5/2", "atom": "Ge2", "which_is": "surface Ge bonded to 3 Ge, and to N of the species", "atoms_like_it_with_itself": 1, "bond_lengths_ang": {"Ge": [2.46, 2.46, 2.57], "species N": [2.12]}, "height_over_the_clean_face's_outermost_heavy_atom_ang": -0.7, "binding_energy_eV": {"r²SCAN": 34.25, "HSE06": 34.31, "PBEsol": 34.24}, "shifts": [{"from": "the substrate's own line", "eV": {"r²SCAN": 0.45, "HSE06": 0.49, "PBEsol": 0.42}, "initial-state_part_in_r²SCAN_eV": 0.28, "final-state_part_in_r²SCAN_eV": 0.17}], "in_r²SCAN": {"bader_charge_without_and_with_the_hole_e": [0.24, 0.05], "correction_for_the_hole's_images_already_included_eV": 2.15}}], "agreement_of_the_functionals": {"shifts_whose_sign_they_agree_on": 2, "shifts_whose_sign_they_disagree_on": 0, "their_mean_span": "0.12 eV, or 22% of the shifts' mean size"}, "clean_face's_top_atoms'_binding_energies_in_r²SCAN_eV": ["Ge bonded to 3 Ge, 0.0 Å deep: 33.29", "Ge bonded to 4 Ge, 1.6 Å deep: 33.65", "Ge bonded to 3 Ge, 0.8 Å deep: 33.86"], "structure": {"about": "In Å, with z along the outward normal. The atoms with lines are numbered, and the rest of the species and the slab's nearest atoms follow.", "cell_ang": [[11.313, 0.0, 0.0], [0.0, 11.313, 0.0], [0.0, 0.0, 22.0]], "atoms": ["N1 0.00 0.00 0.00", "Ge2 0.71 -0.69 -1.87", "H -0.42 -0.76 0.52", "H 0.76 0.39 0.55", "H -0.70 0.72 -0.14", "Ge -1.33 -1.65 -2.87", "Ge 1.67 1.34 -2.87", "Ge 2.46 -2.45 -1.18", "Ge 0.08 -2.91 -4.43", "Ge 2.92 -0.07 -4.43"]}, "run_times": ["the ground state of a slab in VASP, in PBEsol and then r²SCAN, with its answer to a field (76 atoms): 938 s on 16 vCPUs (AMD EPYC).", "the ground state of a slab in VASP, in PBEsol and then r²SCAN and then HSE06 (76 atoms): 1,931 s on 16 vCPUs (Intel Xeon).", "a core hole of a slab in VASP, in PBEsol and then r²SCAN, 2 runs (76 atoms): 418 to 534 s each on 16 vCPUs (Intel Xeon).", "a core hole of a slab in VASP, in PBEsol and then r²SCAN and then HSE06, 2 runs (76 atoms): 1,878 to 2,220 s each on 16 vCPUs (AMD EPYC)."]}